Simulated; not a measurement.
{"formula": "ErCoGe", "space_group": "Pnma", "property": "magnetic moments under pressure", "method": {"name": "r²SCAN, from cells of slightly less and more volume with the shape and atoms relaxed, at 0 K", "program": "our DFT code", "known_error": "In our tests of r²SCAN on three strongly magnetic metals, the net moment's fall with pressure was within 12% of the measured one in two of them, but three times too small in YFe₂, and in 29 crystals whose d ln m/d ln V was 1 or more, another meta-GGA found no magnetic order in half, and typically differed by a factor of two in the rest; none of those tests used our PAW files with 4f in the core."}, "notes": ["The remaining notes are on the crystal's structure and ground state.", "Er is calculated as trivalent, with its 4f electrons held in the core, so their moment and levels are left out. Its PAW file is pslibrary's, regenerated with an added f projector that was set by agreement with VASP.", "r²SCAN can give a metal moments that are too large, or that the real one lacks, and can choose the wrong order."], "caution": "The crystal's structure or ground state is in some doubt; see the notes after the results.", "values": {"log_moment_slope_with_log_volume": 2.7, "hydrostatic_bulk_modulus_GPa": 100.0}, "structure": {"cell": {"a": 6.873, "b": 4.207, "c": 7.137}, "sites": [["Er", "4c", 0.0137, 0.25, 0.2021], ["Co", "4c", 0.345, 0.25, 0.9372], ["Ge", "4c", 0.2055, 0.25, 0.6025]], "relaxed_in": "r²SCAN", "starting_structure": "a calculated one from the Materials Project"}, "ground_state": {"method": "r²SCAN", "program": "our DFT code", "energy_above_hull_meV_per_atom": 0, "magnetic_order_without_4f_moments": "antiferromagnetic"}, "notes_on_the_results": {"notes": ["With 2% less and more volume (steps of 0.02 in ln V), and the shape and atoms relaxed, in the same magnetic order, the pressure changes by +2.09 and −1.91 GPa, which is a bulk modulus of 100 GPa. Each 1% of volume changes a by 0.35%, b by 0.26% and c by 0.40%.", "The integral of the spin density's size, which is 0.51 μB per atom, changes by −5.60% when squeezed and by +5.19% when stretched, so d ln m/d ln V is 2.70.", "The remaining notes are on the crystal's structure and ground state.", "In its magnetic order, a distortion strains the crystal by up to 0.4% and shifts atoms by up to 0.01 Å, which is averaged out in the structure that is given."]}, "run_times": {"this_property": ["Our DFT code, r²SCAN relaxation in a fixed cell, 7 runs (24 atoms, 210 k-points, spin-polarised): from 79 s (2 steps) to 3.2 min (5 steps) on 16 vCPUs (AMD EPYC), summing to 15 min."]}}